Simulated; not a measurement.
{"formula": "MnVI6", "space_group": "C2/m", "property": "band gap", "method": {"name": "HSE06, without phonons or spin–orbit coupling", "program": "dft", "known_error": "In our tests HSE06 left no gap in two magnets that are measured to have one of about 1 eV or more."}, "notes": ["The calculation keeps the crystal's symmetry, so it could miss a gap that needs orbitals or charges to order, or atoms to pair.", "The remaining notes are on the crystal's structure and ground state.", "r²SCAN+U+rVV10 can choose the wrong magnetic order, or give one to a crystal that really has none."], "caution": "The crystal's structure or ground state is in some doubt; see the notes after the results.", "structure": {"cell": {"a": 7.009, "b": 11.914, "c": 6.79, "beta": 91.72}, "sites": [["Mn", "2a", 0, 0, 0], ["V", "2c", 0, 0, 0.5], ["I", "4i", 0.3194, 0, 0.756], ["I", "8j", 0.1586, 0.1617, 0.2645]], "relaxed_in": "r²SCAN+U+rVV10 (U = 1.7 eV on Mn and 1 eV on V)", "starting_structure": "a calculated one from the Alexandria database"}, "values": {"band_gap_eV": 0.0, "sizes_of_the_largest_moments_within_atomic_spheres_μB": {"Mn": 4.4, "V": 1.98, "I": 0.1}}, "ground_state": {"method": "r²SCAN+U+rVV10", "program": "dft", "energy_above_hull_meV_per_atom": 88, "band_gap_eV": 0.0, "band_gap_with_spin_orbit_eV": 0.0, "magnetic_order": "ferromagnetic"}, "notes_on_the_results": {"notes": ["It isn't counted as a half-metal in HSE06: the minority spin has a gap of 2.55 eV, but the Fermi level lies at or beyond its lower edge.", "The remaining notes are on the crystal's structure and ground state.", "The crystal's relaxation moved far from the starting structure.", "The crystal comes out as a metal with its U, which suits insulators: a U favours moments, and an order of charges or orbitals that would open a gap can be missed."]}, "run_times": {"this_property": ["HSE06 single point with band energies (8 atoms, 4×4×4 k-mesh, bands at 7 k-points, spin-polarised): 3.4 min on 16 vCPUs (Intel Xeon).", "HSE06 single point with band energies (8 atoms, 4×4×4 k-mesh, bands at 7 k-points, spin-polarised): 1.7 min on 32 vCPUs (Intel Xeon).", "PBEsol+U single point, 6 runs (8 atoms, 12 k-points, spin-polarised): 7 to 13 s each on 4 vCPUs (Intel Xeon), summing to 59 s.", "PBEsol+U search for the lowest filling of the orbitals (8 atoms, 12 k-points, spin-polarised, light settings): 2.1 min on 4 vCPUs (Intel Xeon).", "Together these used 2.0 vCPU-hours."]}}